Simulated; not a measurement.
{"formula": "CuHgSeBr", "space_group": "Pmma", "property": "refractive index and optical absorption", "method": {"name": "r²SCAN+rVV10 by independent particles, moved to HSE06's gap, without excitons, local fields, phonons or spin–orbit coupling", "program": "dft", "known_error": "In our tests on 54 crystals with direct gaps over 1.2 eV, it missed the refractive index measured below the gap by 3% on average, while Abbe numbers were about a quarter too high, and absorption near the edge was often only half the measured."}, "notes": ["The onsets share the error of HSE06's gap. In our tests on 80 compounds of Cu or Ag, HSE06 missed the measured gap by 0.35 eV on average, and was usually too narrow.", "The remaining notes are on the crystal's structure and ground state.", "r²SCAN binds monovalent Cu in halides too weakly against divalent Cu and the metal, by 0.3 to 0.5 eV for each Cu atom in our tests against measurement. So it makes the real CuCl, CuBr and CuI unstable, and halides with less Cu too stable.", "r²SCAN+rVV10 puts Cu's and Ag's filled d levels too high, so such a compound's gap is typically 0.6 to 1.1 eV too narrow, and can close."], "caution": "Some of these results are doubtful; see the notes after them.", "values": {"refractive_index_at_long_wavelengths": 2.54, "electronic_permittivity": 6.46, "refractive_index_at_589_nm": 2.94, "refractive_index_at_589_nm_by_polarisation": {"along a": 3.3, "along b": 2.59, "along c": 2.89}, "birefringence_at_long_wavelengths": 0.36, "birefringence_at_589_nm": 0.711, "abbe_number": null, "onset_of_direct_absorption_at_1_per_μm_eV": 2.02, "onset_above_band_gap_eV": 0.2, "onset_of_direct_absorption_at_10_per_μm_eV": 2.68, "direct_absorption_at_589_nm_per_μm": 2.6, "efficiency_of_an_ideal_solar_cell_0.5_μm_thick_by_direct_absorption_percent": 19.9}, "structure": {"cell": {"a": 9.883, "b": 4.264, "c": 9.631}, "sites": [["Cu", "4i", 0.1109, 0, 0.279], ["Hg", "2b", 0, 0.5, 0], ["Hg", "2f", 0.25, 0.5, 0.7152], ["Se", "4j", -0.004, 0.5, 0.7399], ["Br", "2e", 0.25, 0, 0.0486], ["Br", "2e", 0.25, 0, 0.4878]], "relaxed_in": "r²SCAN+rVV10", "starting_structure": "a measured one from the Crystallography Open Database"}, "ground_state": {"method": "r²SCAN+rVV10", "program": "dft", "energy_above_hull_meV_per_atom": 23, "magnetic_order": "none"}, "notes_on_the_results": {"notes": ["Every transition is moved up by 0.95 eV, which makes the least direct gap 1.82 eV, as in HSE06. That is also its band gap.", "The transition across r²SCAN+rVV10's least direct gap, at Γ, is forbidden or nearly so: its Kane energy 2|p|²/m is under 0.01 eV. The first transition at that point whose mean Kane energy is 1 eV or more lies 0.19 eV higher.", "Some polarisation reaches 1 per μm at 2.00 eV, and at 2.27 eV all of them do, a spread of 0.27 eV. By axis, it is first reached at 2.00 eV along a, 2.04 eV along b and 2.27 eV along c.", "Up to 9 eV, the mean ε₂, smoothed, has peaks of 6.9 at 3.6 eV, 7.9 at 5.9 eV and 7.2 at 6.7 eV.", "Light of 589 nm lies above the direct gap, so the index there is the real part of a complex one, which we haven't tested and which can change fast with the wavelength. The mean index rises by 0.1578 from 656 to 486 nm, for an Abbe number of 12.3, which doesn't count, since the crystal absorbs at or near those wavelengths.", "Sunlight (AM1.5G) offers 19.1 mA/cm² above the band gap of 1.82 eV, of which a film 500 nm thick on a mirror, with no reflection at its front, absorbs 14.3. With only the radiative loss of a perfect absorber with that gap, a film's efficiency would be 19.9%. That is as uncertain as the absorption near the edge.", "The shift exceeds the gap that it corrects, so the strength of the absorption near the edge is uncertain. If p, d or f levels of Hg form a band edge, spin–orbit coupling mixes them, which can brighten a weak or forbidden transition, though not one that parity forbids, and can shrink the spread between polarisations."]}, "run_times": {"this_property": ["HSE06 single point with band energies (16 atoms, 63 k-points, bands at 7 k-points): 48 s on 32 vCPUs (AMD EPYC).", "r²SCAN+rVV10 single point with independent-particle optics, 2 runs (16 atoms, 84 k-points): 60 s (1 k-point for the optics, 25 empty bands) and 21 min (74 empty bands) on 4 vCPUs (AMD EPYC).", "Together these used 1.9 vCPU-hours."]}}